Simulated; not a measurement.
{"formula": "Cr3NiP2", "space_group": "Pmc2_1", "property": "electric field gradients and quadrupole couplings", "method": {"name": "r²SCAN", "program": "our DFT code", "known_error": "In our tests on 74 crystals, none a known magnet or with a U, 83 quadrupole couplings lay typically 10% from the measured ones, but small ones can be far off, and in four salts with nearly degenerate d orbitals Fe's Mössbauer splittings were mostly 1.6 to 3 times too large."}, "notes": ["The gradients are for atoms at rest. Vzz is the tensor's principal value of largest size. A coupling is the size of eQVzz/h, for the isotope's tabulated quadrupole moment Q (Stone, IAEA, INDC(NDS)-0833, 2021). A site's number counts its element's sites in the structure's order.", "The gradient at Ni is less sure than the known error says. In our repeats of gradients over 0.3 × 10²¹ V/m² that passed our other checks, our DFT code's and VASP's sizes differed by over a quarter at 17 of 48 sites of Ni and 12 of 44 of Ir, against 4% of all others.", "The remaining notes are on the crystal's structure and ground state.", "r²SCAN puts the magnetic metals Cr, Fe and Co too low in energy beside many of their compounds, so one that has been made can seem unstable, most of all where that element is among its competing phases.", "r²SCAN can give a metal moments that are too large, or that the real one lacks, and can choose the wrong order.", "r²SCAN's large moments on Cr made several metals' volumes over 5% too large in our tests."], "caution": "Some of these results are doubtful; see the notes after them.", "values": {"sites": {"Cr1": {"Vzz_1e21_V_per_m2": -2.25, "asymmetry": 0.1, "isotope": "53Cr", "quadrupole_coupling_size_MHz": 8.17, "highest_NQR_line_MHz": 4.09}, "Cr2": {"Vzz_1e21_V_per_m2": -1.58, "asymmetry": 0.16, "isotope": "53Cr", "quadrupole_coupling_size_MHz": 5.75, "highest_NQR_line_MHz": 2.89}, "Cr3": {"Vzz_1e21_V_per_m2": 2.75, "asymmetry": 0.76, "isotope": "53Cr", "quadrupole_coupling_size_MHz": 9.96, "highest_NQR_line_MHz": 5.44}, "Ni": {"Vzz_1e21_V_per_m2": 1.87, "asymmetry": 0.13, "isotope": "61Ni", "quadrupole_coupling_size_MHz": 7.31, "highest_NQR_line_MHz": 3.66}, "P1": {"Vzz_1e21_V_per_m2": -3.33, "asymmetry": 0.4}, "P2": {"Vzz_1e21_V_per_m2": 3.99, "asymmetry": 0.19}}}, "structure": {"cell": {"a": 3.569, "b": 6.893, "c": 5.988}, "sites": [["Cr", "2a", 0, 0.0841, 0], ["Cr", "2a", 0, 0.3046, 0.3943], ["Cr", "2b", 0.5, 0.4225, 0.0663], ["Ni", "2b", 0.5, 0.1827, 0.6792], ["P", "2a", 0, 0.3798, 0.7699], ["P", "2b", 0.5, 0.1186, 0.2937]], "relaxed_in": "r²SCAN", "starting_structure": "a guess, made by putting other elements into another crystal's structure, and relaxing or resizing it with learned potentials"}, "ground_state": {"method": "r²SCAN", "program": "our DFT code", "energy_above_hull_meV_per_atom": 34, "magnetic_order": "ferrimagnetic", "kind_of_order_is_decided_in_this_method": false}, "notes_on_the_results": {"notes": ["By Löwdin's projections, Cr1's d orbitals hold 5.11 electrons, and dxy + dx²−y² − (dxz + dyz)/2 − dz² is −0.05, with z along the axis of Vzz; Cr2's d orbitals hold 5.34 electrons, and dxy + dx²−y² − (dxz + dyz)/2 − dz² is −0.03, with z along the axis of Vzz; Cr3's d orbitals hold 5.10 electrons, and dxy + dx²−y² − (dxz + dyz)/2 − dz² is +0.09, with z along the axis of Vzz. These counts move charge from anions to cations, so they compare only between sites with like neighbours, and to about 0.03 electron. A positive imbalance makes Vzz more positive, but uneven p orbitals, which aren't counted, often outweigh it.", "At Ni, P1 and P2, a coarser mesh of k-points may change the gradient by up to a quarter, or by 0.04 × 10²¹ V/m² where it is small.", "The gradients are those of the magnetic state, whose order, uneven filling of the orbitals or slight distortion can give a site a gradient or an asymmetry that the structure's symmetry forbids. Where it makes a site's atoms differ, the largest is given. Vzz runs from −2.25 to −1.50 at Cr1, from −1.58 to +0.97 at Cr2, from +2.39 to +2.75 at Cr3, from +1.39 to +1.87 at Ni, from −3.33 to −2.83 at P1 and from +2.64 to +3.99 at P2. An NQR line leaves out the hyperfine field of that order, which would split it.", "The remaining notes are on the crystal's structure and ground state.", "The magnetic order is undecided, since the lowest states are too close to rank with confidence.", "A non-collinear magnetic order, of which none was calculated, is likely to be lower.", "In its magnetic order, a distortion shifts atoms by up to 0.03 Å, which is averaged out in the structure that is given."]}, "run_times": {"this_property": ["Our DFT code, r²SCAN single point with electric field gradients, 2 runs (12 atoms, spin-polarised): 91 s (600 k-points) and 2.9 min (1,248 k-points) on 16 vCPUs (AMD EPYC).", "Our DFT code, r²SCAN single point (12 atoms, 648 k-points, spin-polarised): 1.9 min on 16 vCPUs (AMD EPYC).", "Together these used 1.7 vCPU-hours."]}}